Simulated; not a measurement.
{"formula": "Na2Ba4Ru2O11", "space_group": "Amm2", "property": "refractive index and optical absorption", "method": {"name": "r²SCAN by independent particles, moved to HSE06's gap, without excitons, local fields, phonons or spin–orbit coupling", "program": "dft", "known_error": "We have no test on magnets, and in our tests on 54 other crystals with direct gaps over 1.2 eV, it missed the refractive index measured below the gap by 3% on average."}, "notes": ["The onsets share the error of HSE06's gap. In our one test on a magnet of a 4d or 5d metal HSE06's gap was about 2 eV wider than the measured one, and in 44 magnetic insulators of 3d metals it missed by 0.7 eV on average.", "The remaining notes are on the crystal's structure and ground state.", "r²SCAN can choose the wrong magnetic order, or give one to a crystal that really has none."], "caution": "Some of these results are doubtful; see the notes after them.", "structure": {"cell": {"a": 8.628, "b": 8.145, "c": 8.251}, "sites": [["Na", "2a", 0, 0, 0], ["Na", "2b", 0.5, 0, 0.4757], ["Ba", "8f", 0.222, 0.2447, 0.2519], ["Ru", "2a", 0, 0, 0.5055], ["Ru", "2b", 0.5, 0, 0.991], ["O", "2a", 0, 0, 0.2719], ["O", "2a", 0, 0, 0.7318], ["O", "2b", 0.5, 0, 0.2069], ["O", "4c", 0.2319, 0, 0.508], ["O", "4c", 0.2761, 0, 0.988], ["O", "4d", 0, 0.2307, 0.4975], ["O", "4e", 0.5, 0.1962, 0.8882]], "relaxed_in": "r²SCAN", "starting_structure": "a guess, made by putting other elements into another crystal's structure, and relaxing or resizing it with learned potentials"}, "values": {"refractive_index_at_long_wavelengths": 2.28, "electronic_permittivity": 5.21, "refractive_index_at_589_nm": 2.43, "refractive_index_at_589_nm_by_polarisation": {"along a": 2.38, "along b": 2.53, "along c": 2.36}, "birefringence_at_long_wavelengths": 0.128, "birefringence_at_589_nm": 0.174, "abbe_number": null, "onset_of_direct_absorption_at_1_per_μm_eV": 1.35, "onset_above_band_gap_eV": 0.0, "onset_of_direct_absorption_at_10_per_μm_eV": 1.61, "direct_absorption_at_589_nm_per_μm": 0.67, "efficiency_of_an_ideal_solar_cell_0.5_μm_thick_by_direct_absorption_percent": 23.1}, "ground_state": {"method": "r²SCAN", "program": "dft", "energy_above_hull_meV_per_atom": 0, "magnetic_order": "antiferromagnetic"}, "notes_on_the_results": {"notes": ["Every transition is moved up by 1.18 eV, which makes the least direct gap 1.35 eV, as in HSE06. That is also its band gap.", "The transition across r²SCAN's least direct gap is weak: its Kane energy 2|p|²/m is 0.01 eV, as a mean over polarisations (0.03 along a, 0.00 along b and 0.00 along c). That is summed over the 2 transitions within about 0.03 eV of the lowest. No transition at that point up to 3.0 eV higher has a mean Kane energy of 1 eV.", "Some polarisation reaches 1 per μm at 1.35 eV, but from 1.72 to 2.09 eV none does, and only at 2.22 eV do they all. By axis, it is first reached at 1.35 eV along a, 2.14 eV along b and 1.40 eV along c. In between, the strongest absorption falls back to 0.00 per μm, at 1.92 eV.", "Up to 8 eV, the mean ε₂, smoothed by 0.1 eV, has 5 peaks, of which the lowest in energy and the most prominent are 2.1 at 1.6 eV, 2.7 at 2.7 eV, 5.6 at 3.7 eV and 4.2 at 6.5 eV.", "Light of 589 nm lies above the direct gap, so the index there is the real part of a complex one, which we haven't tested and which can change fast with the wavelength. The mean index rises by 0.4385 from 656 to 486 nm, for an Abbe number of 3.3, which doesn't count, since the crystal absorbs at or near those wavelengths.", "Sunlight (AM1.5G) offers 34.6 mA/cm² above the band gap of 1.35 eV, of which a film 500 nm thick on a mirror, with no reflection at its front, absorbs 23.9. With only the radiative loss of a perfect absorber with that gap, a film's efficiency would be 23.1%. That is as uncertain as the absorption near the edge.", "The shift exceeds the gap that it corrects, so the strength of the absorption near the edge is uncertain. Where that absorption is strong, the index is uncertain too, even at long wavelengths. In a magnet one shift for all transitions is crude, and those within an ion's own shell, which colour many such crystals, are missing.", "A weaker band lies below the main absorption, and the onset at 1 per μm may be either's.", "HSE06 can hold up moments and open a false gap in a compound of a 4d or 5d metal that is really a metal, as many ruthenates and molybdates are.", "The remaining notes are on the crystal's structure and ground state.", "Without a U, the gap in r²SCAN of a compound with moments on an open d shell can be several times too narrow.", "The ground state leaves out spin–orbit coupling, which is strong on Ru, and can change or remove the moments, and with them the order and any gap."]}, "run_times": {"this_property": ["HSE06 single point with band energies (38 atoms, 3×3×3 k-mesh, bands at 9 k-points, spin-polarised): 3.4 min on 32 vCPUs (Intel Xeon).", "r²SCAN single point with independent-particle optics (38 atoms, 150 k-points, 75-point k-mesh for the optics, 336 bands, k·p interpolation between the k-points, spin-polarised): 6.7 min on 16 vCPUs (Intel Xeon).", "r²SCAN single point with independent-particle optics (38 atoms, 150 k-points, 1 k-point for the optics, 104 empty bands, spin-polarised): 5.1 min on 16 vCPUs (Intel Xeon).", "Together these used 4.9 vCPU-hours."]}}